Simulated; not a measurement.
{"formula": "La3Ru", "space_group": "Cmcm", "property": "optical response and colour of a metal", "method": {"name": "r²SCAN", "program": "dft", "known_error": "In our tests on 21 metals, its reflectance near 633 nm missed the measured one by 4 percentage points in the median, but by 19 to 28 in copper, TiN and AuAl₂, and in an earlier test by 38 in VN."}, "notes": ["The spectrum is that of independent particles, without local fields or spin–orbit coupling. The free electrons' damping isn't calculated, but taken as 0.1 eV. The transitions between bands are smeared by 0.1 eV, and their lifetimes, which would smooth peaks and dips, are left out.", "A reflectance is a flat surface's at normal incidence, and the colour is that of its mirror reflection in daylight. They and ε are means over polarisations. The film is free-standing and has that mean ε, and the sunlight is AM1.5G. The sphere is far smaller than the wavelength, and a value for a range is a mean over photon energy.", "r²SCAN misplaces the f levels of La, so the transitions from or to them are unreliable.", "The lowest plasmon is taken as the first energy at which ε₁ rises through zero with an ε₂ under 2, or under 5 if that zero is sharp. The strongest peak of energy loss can lie far higher. Over 8 eV ε₁ often grazes zero, so the plasmon can be many eV wide, and another zero could have counted. Its energy hasn't been tested against measurement."], "caution": "The crystal's structure or ground state is in some doubt; see the notes after the results.", "structure": {"cell": {"a": 4.004, "b": 12.7, "c": 9.952}, "sites": [["La", "4c", 0, 0.0904, 0.25], ["La", "8f", 0, 0.3542, 0.0776], ["Ru", "4c", 0, 0.7369, 0.25]], "relaxed_in": "r²SCAN", "starting_structure": "a calculated one from the Alexandria database"}, "values": {"unscreened_plasma_energy_of_free_electrons_eV": 2.69, "least_unscreened_plasma_energy_over_polarisations_eV": 2.33, "polarisation_of_plasmon_and_onset": "along a", "lowest_plasmon_eV": 10.21, "interband_onset_eV": null, "reflectance_percent": {"450 nm": 55, "550 nm": 58, "633 nm": 57, "650 nm": 56}, "permittivity_at_633_nm": {"ε1": -1.2, "ε2": 22}, "interband_ε2": {"0.5 eV": 86, "0.75 eV": 57, "1 eV": 44, "1.25 eV": 30, "1.5 eV": 24, "2 eV": 22, "3 eV": 15, "5 eV": 4.8}, "plasmonic_quality_−ε1/ε2_at_633_nm": 0.06, "colour_CIELAB": {"L*": 80, "a*": -1, "b*": 2, "C*": 2}, "sunlight_absorbed_by_an_opaque_piece_percent": 39, "daylight_through_a_10_nm_film_percent": 21, "width_of_hyperbolic_range_eV": 0.0, "absorption_of_a_small_sphere_in_water_um2_per_um3": {"400 to 700 nm": 15, "700 to 1350 nm": 5.1}, "mean_interband_ε2_from_800_to_2500_nm": 45}, "ground_state": {"method": "r²SCAN", "program": "dft", "energy_above_hull_meV_per_atom": 65, "magnetic_order": "none"}, "notes_on_the_results": {"notes": ["The free electrons' plasma energy is 2.69 eV (3.1 along a, 2.3 along b and 2.6 along c). The plasmon is given for light polarised along a, where the crystal conducts best. That polarisation's ε₁ first rises through zero at 1.76 eV, but with an ε₂ of 21 that is too damped to count as a plasmon. The lowest zero that is sharp, or has little loss, is the plasmon at 10.21 eV.", "For light polarised along a, the ε₂ of the transitions between bands is already over 1 at 0.3 eV, the lowest energy that is looked at, so no onset is given. A clear window, in which it stays under 1 just above the plasmon, is looked for only where the plasmon lies under 5 eV.", "At 633 nm, by axis, ε is 0.69 + 25i along a, −2.3 + 19i along b and −2.1 + 24i along c. Depending on the polarisation, it reflects 57% along a, 55% along b and 58% along c, a contrast of 3 points.", "The absorption of a small sphere of it in water has no strong, clear peak between 0.5 and 5 eV, but rises to 109 μm² per μm³ by 5 eV. The sphere's plasmon needs ε₁ near −3.5 and a small ε₂.", "From 1.29 eV to 1.98 eV, ε₁ is negative for one polarisation and positive for another, and that is the widest of several such stretches. But to count as hyperbolic it has to be larger in size than ε₂ in both, and no such range is 0.05 eV wide. Within that stretch it comes nearest at 1.60 eV, where ε is −3.6 + 22i along a, −10 + 22i along b and 4.6 + 25i along c.", "The remaining notes are on the crystal's structure and ground state.", "Another structure of this formula, one from the Materials Project in space group Pnma, lies 39 meV per atom below the crystal."]}, "run_times": {"this_property": ["r²SCAN single point with independent-particle optics (8 atoms, 288 k-points, 144-point k-mesh for the optics, 201 bands, k·p interpolation between the k-points): 3.6 min on 4 vCPUs (Intel Xeon)."]}}